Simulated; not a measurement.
{"formula": "CaFeSi2O6", "space_group": "P-1", "property": "the elastic constants, and the bulk, shear and Young's moduli", "method": {"name": "small strains, starting from the crystal as relaxed in PBEsol", "program": "our DFT code", "run_in": "PBEsol", "as_run": ["Our DFT code strained the relaxed crystal, in PBEsol."], "in_general": "The cell is strained slightly along each independent direction, its atoms are relaxed, and the elastic constants are read from the stresses, in the ground state's own method and magnetic order. The moduli are Hill's means for a dense polycrystal at 0 K. They say how a perfect crystal gives at first, and nothing of when it yields or breaks. Our DFT code, VASP or ABINIT gives the forces and stresses, and our own scripts fit the constants to them. Outside our DFT code they also relax the atoms, and they correct VASP's stress for its cutoff."}, "notes": ["Our DFT code strained the relaxed crystal, in PBEsol."], "structure": {"cell": {"a": 5.185, "b": 6.61, "c": 6.676, "alpha": 83.16, "beta": 80.57, "gamma": 78.35}, "sites": [["Ca", "2i", 0.2405, 0.1936, 0.2975], ["Fe", "2i", 0.2831, 0.5798, 0.9238], ["Si", "2i", 0.2329, 0.1183, 0.8096], ["Si", "2i", 0.2686, 0.6943, 0.3916], ["O", "2i", 0.0085, 0.8772, 0.3307], ["O", "2i", 0.1436, 0.2934, 0.9692], ["O", "2i", 0.1811, 0.6187, 0.6241], ["O", "2i", 0.3347, 0.8838, 0.8955], ["O", "2i", 0.338, 0.5229, 0.2281], ["O", "2i", 0.4872, 0.1701, 0.6292]], "relaxed_in": "PBEsol", "starting_structure": "a measured one from the Crystallography Open Database"}, "values": {"bulk_modulus_in_GPa": 118, "shear_modulus_in_GPa": 60, "Young's_modulus_in_GPa": 154}, "notes_on_the_results": {"notes": ["Elastic constants in GPa (atoms relaxed under strains of about 1%, x along a and y in the plane of a and b): C₁₁ = 216, C₁₂ = 73.6, C₁₃ = 67.4, C₂₂ = 220, C₂₃ = 91.1, C₃₃ = 194, C₄₄ = 56.1, C₅₅ = 57.9, C₆₆ = 61.4, C₁₄ = 3.6, C₁₅ = −20.6, C₁₆ = −18.4, C₂₄ = 12.3, C₂₅ = −4.4, C₂₆ = 3.7, C₃₄ = 18.5, C₃₅ = −8.0, C₃₆ = −6.2, C₄₅ = 0.9, C₄₆ = 0.2, C₅₆ = −7.6.", "A polycrystal, by Hill's mean: bulk modulus 118 GPa, shear modulus 59.9 GPa, Young's modulus 154 GPa, Poisson's ratio 0.28."]}, "run_times": {"this_calculation": ["Our DFT code, PBEsol relaxation in a fixed cell for the elastic constants, 13 runs (40 atoms, 210 k-points, spin-polarised): from 2.6 min (3 steps) to 7.5 min (7 steps) on 16 vCPUs (AMD EPYC), summing to 76 min."]}}